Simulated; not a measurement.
{"formula": "ErSeI", "space_group": "Pmmn", "property": "electric field gradients and quadrupole couplings", "method": {"name": "r²SCAN+rVV10", "program": "our DFT code", "known_error": "In our tests on 74 crystals, 83 quadrupole couplings of various elements lay typically 10% from the measured ones, and within 25% four times in five, though small ones can be far off."}, "notes": ["The gradients are for atoms at rest. Vzz is the tensor's principal value of largest size. A coupling is the size of eQVzz/h, for the isotope's tabulated quadrupole moment Q (Stone, IAEA, INDC(NDS)-0833, 2021).", "Spin–orbit coupling is left out, which can move the gradients at and beside I. In our tests it moved some heavy elements' by next to nothing, and Bi's in Bi₂Se₃ by over half.", "Any hyperfine field from the 4f moments of Er is left out.", "The remaining notes are on the crystal's structure and ground state.", "Er is calculated as trivalent, with its 4f electrons held in the core, so their moment and levels are left out. Its PAW file is pslibrary's, regenerated with an added f projector that was set by agreement with VASP.", "The gap in r²SCAN+rVV10 is usually too narrow, but the 4f levels that are left out, above all Pr's and Tb's, can really lie inside a wide gap, and make the real one narrower still.", "With spin–orbit coupling a gap in r²SCAN+rVV10 is usually too narrow, so it needn't be nearer the real one than the gap without.", "The ground state's values with spin–orbit coupling are our DFT code's without it, plus the changes that VASP finds in r²SCAN, since our DFT code can't add it with our PAW files that hold 4f electrons in the core."], "caution": "The crystal's structure or ground state is in some doubt; see the notes after the results.", "structure": {"origin_choice": 2, "cell": {"a": 4.162, "b": 5.569, "c": 8.831}, "sites": [["Er", "2a", 0.25, 0.25, 0.1246], ["Se", "2b", 0.25, 0.75, 0.0919], ["I", "2b", 0.25, 0.75, 0.6314]], "relaxed_in": "r²SCAN+rVV10", "starting_structure": "a calculated one from the Materials Project"}, "values": {"sites": {"Er": {"Vzz_1e21_V_per_m2": null}, "Se": {"Vzz_1e21_V_per_m2": 1.64, "asymmetry": 0.32}, "I": {"Vzz_1e21_V_per_m2": -13.7, "asymmetry": 0.17, "Vzz_axis": "along b", "isotope": "127I", "quadrupole_coupling_size_MHz": 228, "highest_NQR_line_MHz": 68.0}}}, "ground_state": {"method": "r²SCAN+rVV10", "program": "our DFT code", "energy_above_hull_meV_per_atom": 0, "magnetic_order_without_4f_moments": "none"}, "notes_on_the_results": {"notes": ["In 10²¹ V/m², Vzz comes out as −1.26 (asymmetry 0.70) at Er. That isn't given as a value, since the 4f electrons are frozen as a round shell, which leaves out their own gradient.", "By Löwdin's projections, I's p orbital along the axis of Vzz holds 1.84 electrons, and the two across it 1.73 each on average. These counts move charge from anions to cations, so they compare only between sites with like neighbours, and to about 0.03 electron. In our tests an imbalance of under 0.2 electron followed the gradient poorly.", "The remaining notes are on the crystal's structure and ground state.", "The ground state's band edges weren't searched for again with spin–orbit coupling, so its gap with that may be too wide."]}, "run_times": {"this_property": ["Our DFT code, r²SCAN+rVV10 single point with electric field gradients (6 atoms, 180 k-points): 19 s on 4 vCPUs (AMD EPYC).", "Our DFT code, r²SCAN+rVV10 single point (6 atoms, 180 k-points): 27 s on 4 vCPUs (AMD EPYC).", "Together these used 3.1 vCPU-minutes."]}}